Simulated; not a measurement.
{"formula": "ScF3", "space_group": "Pm-3m", "property": "surface energy and band edges", "of": {"face": "(1 0 0)", "termination": "half a plane of F, with ScF2 at 2.02 Å beneath it as cut"}, "method": {"name": "r²SCAN on a slab, with HSE06 for the band edges that are marked so", "program": "dft", "known_error": "In our tests on ten faces, ionisation energies were on average 0.4 eV off in HSE06 and 0.8 in r²SCAN, and up to 1.1 and 1.7 too low (MgO), and seven faces' affinities 0.3 and 0.4 eV off on average, and up to 0.9 and 1.2; the surface energy is untested."}, "notes": ["The band edges are the crystal's own, and leave out the face's states in the gap.", "The cut leaves half of one plane on each side, and a face that ends in a whole plane can have very different values.", "The cut breaks 6.2 Sc–F (2.01 Å) bonds per nm², for the two new faces together.", "The slab is bare and stoichiometric. A learned potential (PET-OMat) chose its cut and starting positions, from which r²SCAN relaxed it, with its middle held. A reconstruction may have been missed.", "The remaining notes are on the crystal's structure and ground state.", "The gap of a halide in r²SCAN is typically 25 to 35% too narrow, by our tests."], "caution": "Some of these results are doubtful; see the notes after them.", "structure": {"cell": {"a": 4.03}, "sites": [["Sc", "1a", 0, 0, 0], ["F", "3d", 0.5, 0, 0]], "relaxed_in": "r²SCAN", "starting_structure": "a measured one from the Crystallography Open Database", "slab": {"atoms": 48, "thickness_A": 24.2, "surface_cell": {"a": 5.7, "b": 5.7, "gamma": 90.0}}}, "values": {"surface_energy_J_per_m2": 0.69, "ionisation_energy_eV": 10.98, "electron_affinity_eV": 3.99, "ionisation_energy_hse06_eV": 12.19, "electron_affinity_hse06_eV": 3.39, "gap_at_face_eV": 5.93, "filled_surface_states_above_valence_top_eV": 1.05, "tensile_surface_stress_averaged_over_directions_N_per_m": 0.4, "outer_atoms_move_out_from_slab_middle_A": {"F": 0.02}}, "ground_state": {"method": "r²SCAN", "program": "dft", "energy_above_hull_meV_per_atom": 0, "magnetic_order": "none"}, "notes_on_the_results": {"notes": ["The gap is wider than any in our tests, so the band edges may be off by more than in those.", "The surface stress isn't converged with thickness: a thinner slab gives 0.7 N/m."]}, "run_times": {"this_property": ["The learned potential PET-OMat, first guess at the structure, which DFT may not use (4 atoms): 9 s on 4 vCPUs (AMD EPYC).", "The learned potential PET-OMat, screening and relaxations of candidate slabs, 3 runs (at most 128 atoms): from 41 s (1 face) to 3.2 min (7 faces) on 16 vCPUs, summing to 5.2 min.", "r²SCAN relaxation in a fixed cell, 4 runs (cell with vacuum): from 11 s (32 atoms, 9 k-points, 5 steps) to 63 s (56 atoms, 6 k-points, 12 steps) on 16 vCPUs (AMD EPYC), summing to 1.9 min.", "r²SCAN relaxation in a fixed cell (20 atoms, 12 k-points, cell with vacuum, 4 steps): 30 s on 4 vCPUs (AMD EPYC).", "r²SCAN single point, 8 runs: from 3 s (8 atoms, 96 k-points) to 41 s (28 atoms, 20 k-points, cell with vacuum) on 4 vCPUs, summing to 2.2 min.", "r²SCAN single point, 2 runs (cell with vacuum): 13 s (48 atoms, 16 k-points) and 28 s (56 atoms, 12 k-points) on 16 vCPUs (AMD EPYC).", "r²SCAN single point with band energies, 2 runs (cell with vacuum): 26 s (48 atoms, 16 k-points, bands at 17 k-points) and 29 s (28 atoms, 20 k-points, bands at 33 k-points) on 16 vCPUs (AMD EPYC).", "r²SCAN single point with band energies (4 atoms, 5×5×5 k-mesh, bands at 1 k-point): 4 s on 4 vCPUs (AMD EPYC).", "HSE06 single point with band energies (4 atoms, 5×5×5 k-mesh, bands at 1 k-point): 7 s on 16 vCPUs (AMD EPYC).", "HSE06 single point, 2 runs (9 k-points, cell with vacuum): 86 s (20 atoms) and 2.1 min (32 atoms) on 16 vCPUs (AMD EPYC).", "Together these used 3.5 vCPU-hours.", "These runs were for 3 cuts of its faces together."]}}